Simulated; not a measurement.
{"material": "amorphous SiO₂/largely crystalline HfO₂ with an oxide layer of 75% In and 25% Lu", "family": "dipole layers between amorphous silica and largely crystalline hafnia", "design": {"dopant": "In", "codopant": "Lu", "share": 25}, "added_cations_1e14_per_cm2": {"In": 5.44, "Lu": 1.81}, "method": "Learned potentials made this structure. NEP89 quenched the two films, and PET-MAD relaxed them, and then, with every mass set to 25 u, melted the middle of the stack at 5000 K, held it at 3200 K for 4.5 ps, cooled it to 1400 K in 9 ps and then to 100 K, and relaxed it. r²SCAN at 500 eV (PAW, Γ point, dipole correction) then relaxed it for up to 12 steps, towards 0.12 eV/Å. Atoms tagged 0 stayed where the potentials put them, and those tagged 2 moved as one body. The undoped stacks' and crystalline oxides' values were calculated beforehand in the DFT code, with the same PAW files. A threshold shift is the vacuum step of a blank, which is the same stack with a layer of HfO₂, less this stack's.", "check_against_measurements": "This method missed its check: for six elements, differences between mean shifts were 0.32 V off, where 0.25 was allowed and predicting no change gives 0.44. That supports a large change's direction, and not its size. The other quantities are unchecked. No measured shift was compared for In. No measured shift was compared for Lu.", "limits": "There is no silicon channel, gate metal or fixed charge, and the layer was put at the interface by hand. The potentials have no explicit long-range electrostatics. PET-MAD's energies favour large dipoles more than r²SCAN's do, so it probably exaggerates differences between layers. The slab's free faces can set its gap. The melt's height is fixed by an assumed volume for each oxide, which the added thickness mostly repeats.", "note": "This is one small glass. Its step scatters from glass to glass by 0.6 to 1.2 V, depending on the layer, so only the mean of many is a prediction. A state's shares are as the DFT code divides it among the atoms, and another division would give other shares.", "zero_of_the_shifts": "The blank only adds HfO₂ to HfO₂, which should shift nothing, yet its vacuum step lies 0.26 ± 0.05 V from that of the stack with no layer, for an unknown cause. So the zero of these shifts is unsure by about that much, and those from the blank were mostly more negative than the measured ones. This layer's mean shift is negative from the blank and positive from the stack with no layer, so the calculation doesn't show which way it moves a threshold.", "threshold_shift_of_all_cells_V": {"mean": -0.205, "standard_error": 0.072, "cells": 127, "mean_from_the_stack_with_no_layer": 0.057}, "r2SCAN": {"vacuum_step_hafnia_less_silica_eV": -1.514, "slab_gap_eV": 3.056, "highest_filled_state_shares": {"Si": 0.03, "O": 0.92, "Hf": 0.0, "Lu": 0.04, "In": 0.0}, "lowest_empty_state_shares": {"Si": 0.04, "O": 0.56, "Hf": 0.06, "Lu": 0.01, "In": 0.34}, "threshold_shift_V": -0.352, "largest_force_left_eV_per_angstrom": 0.055, "dopants": {"In": {"effective_coordination_number": 4.97, "oxygen_bond_angstrom": 2.139, "share_of_its_oxygens_on_Si": 0.4, "share_of_its_oxygens_on_Hf": 0.68}, "Lu": {"effective_coordination_number": 4.95, "oxygen_bond_angstrom": 2.198, "share_of_its_oxygens_on_Si": 0.89, "share_of_its_oxygens_on_Hf": 0.11}}, "Si_O_Si_bridges": 40, "oxygens_on_one_Si": 15, "O_O_bonds": 0}, "structure_from_the_learned_potentials": {"cell_angstrom": [10.5, 10.5, 29.0], "elements": "Si O O O O Si O Si O O O O O O O O Si O O O O Si Si O Si Si Si Si O O O O O O O O O Si O O O Si Si O O O Si O Si Si Si Si O O Si O O O O O O O Si Si O O Si Si O Si O O O O O O O Hf O O O O O O Hf Hf Hf Hf Hf Hf Hf O O Hf Hf Hf Hf Hf Hf Hf Hf Hf Hf O O O O O Hf O O O Hf O O Hf O O O O O O O O O O O O O Hf O O Hf O O O O O Hf O O O O O Lu O In O O O In In O In In In O O O Lu O O O O", "tags": "00000110011001011111111110001000100000011011111001110100100101001111111022111212111212111222212111111221221221112122111222122212221122221112211211111111111111111111", "positions_angstrom": [[9.438, 1.567, 7.335], [3.667, 6.087, 7.494], [10.252, 8.343, 5.714], [7.912, 2.169, 7.487], [0.241, 3.894, 8.616], [2.264, 6.296, 11.261], [3.775, 1.463, 13.996], [0.986, 3.529, 7.242], [6.335, 0.138, 7.249], [3.723, 5.619, 11.017], [4.249, 10.18, 10.866], [3.45, 8.221, 9.017], [4.907, 9.695, 5.357], [0.645, 1.259, 11.222], [9.073, 8.654, 8.213], [0.455, 3.109, 13.081], [0.814, 4.605, 13.546], [6.869, 10.433, 11.03], [7.988, 7.87, 13.41], [2.845, 10.05, 15.597], [2.538, 7.9, 11.5], [5.154, 6.348, 10.941], [5.068, 2.115, 13.306], [10.003, 5.515, 13.905], [10.378, 5.106, 9.702], [6.342, 1.71, 7.604], [2.511, 9.424, 8.427], [1.383, 8.343, 5.918], [8.157, 2.293, 15.967], [2.467, 2.821, 7.365], [5.47, 8.047, 7.298], [5.261, 2.635, 6.788], [4.79, 3.715, 13.562], [9.355, 0.16, 6.554], [1.267, 4.969, 6.568], [10.402, 2.577, 6.479], [9.43, 6.233, 8.954], [3.481, 10.419, 5.769], [10.253, 1.352, 8.728], [1.755, 10.286, 9.501], [5.506, 6.437, 9.361], [2.72, 5.62, 6.248], [2.485, 0.972, 14.876], [6.104, 5.535, 12.048], [5.756, 1.555, 9.188], [5.173, 7.842, 11.497], [0.222, 1.501, 12.793], [7.583, 8.795, 5.969], [6.082, 9.27, 6.434], [5.557, 0.736, 10.626], [3.913, 8.843, 11.782], [9.244, 7.804, 9.548], [2.229, 6.995, 5.484], [9.931, 9.463, 10.355], [9.071, 9.065, 6.625], [2.196, 9.582, 5.199], [6.384, 1.678, 14.116], [1.453, 8.596, 7.524], [3.56, 4.339, 5.581], [8.409, 7.594, 10.889], [3.37, 10.364, 7.409], [1.272, 5.969, 10.029], [4.518, 7.212, 8.306], [3.714, 2.834, 6.268], [7.748, 10.193, 15.118], [9.606, 4.801, 11.074], [7.168, 1.127, 15.435], [5.534, 5.164, 13.612], [1.249, 0.795, 13.868], [0.302, 0.344, 9.937], [5.222, 1.912, 11.731], [3.457, 1.497, 5.338], [0.274, 9.854, 21.775], [3.779, 2.08, 21.983], [9.305, 0.803, 12.927], [8.777, 0.699, 19.267], [2.054, 3.444, 20.149], [7.278, 0.608, 23.364], [5.411, 3.438, 20.021], [7.273, 9.853, 21.776], [3.739, 0.999, 18.075], [1.631, 4.636, 14.996], [6.851, 5.851, 17.721], [5.525, 7.014, 23.794], [7.28, 4.741, 19.664], [3.777, 0.606, 23.362], [7.322, 4.394, 16.312], [7.26, 9.983, 19.708], [2.048, 7.446, 18.376], [2.026, 8.445, 22.259], [9.026, 3.198, 22.279], [9.024, 4.572, 23.748], [2.027, 1.758, 23.799], [9.141, 7.558, 18.367], [5.526, 8.444, 22.259], [0.188, 10.217, 19.574], [1.98, 2.162, 18.389], [5.322, 2.399, 18.203], [5.504, 7.347, 18.427], [3.714, 4.893, 19.692], [3.749, 10.127, 19.719], [7.275, 5.864, 23.374], [3.775, 5.865, 23.373], [6.099, 0.951, 16.721], [9.025, 7.013, 23.794], [5.524, 9.819, 23.726], [0.392, 0.984, 17.95], [2.024, 4.572, 23.748], [5.527, 3.196, 22.28], [9.2, 4.563, 16.574], [3.789, 6.276, 18.11], [1.999, 0.744, 19.9], [0.275, 5.864, 23.372], [5.375, 3.524, 16.348], [3.774, 4.604, 21.794], [0.277, 0.608, 23.362], [0.309, 8.748, 18.241], [7.266, 8.582, 18.206], [1.954, 7.231, 16.213], [0.275, 4.606, 21.792], [5.525, 4.572, 23.748], [7.276, 4.606, 21.793], [2.14, 8.709, 20.084], [0.276, 2.082, 21.984], [9.029, 9.817, 23.727], [2.025, 7.014, 23.792], [2.359, 2.126, 16.045], [3.776, 7.328, 21.977], [0.275, 7.327, 21.976], [9.026, 8.443, 22.259], [8.881, 6.019, 19.667], [1.998, 6.001, 19.89], [2.028, 3.196, 22.279], [9.027, 1.756, 23.801], [7.275, 7.327, 21.976], [7.278, 2.082, 21.985], [0.479, 3.543, 18.158], [5.692, 0.724, 19.521], [0.237, 4.816, 19.664], [5.529, 1.757, 23.801], [2.027, 9.819, 23.727], [3.552, 3.602, 18.066], [9.05, 8.779, 20.138], [3.771, 9.853, 21.774], [8.362, 9.598, 12.122], [4.397, 6.008, 14.369], [3.438, 7.834, 14.913], [9.044, 3.535, 20.136], [5.571, 5.978, 19.936], [1.712, 5.528, 12.564], [0.118, 5.988, 15.954], [7.413, 8.206, 15.334], [3.832, 8.811, 18.145], [3.457, 3.964, 15.734], [4.6, 10.077, 16.616], [9.237, 2.345, 17.886], [5.398, 8.166, 16.103], [6.974, 5.152, 14.382], [3.884, 9.093, 13.363], [8.427, 5.995, 12.466], [0.336, 6.253, 18.092], [7.256, 3.263, 18.196], [5.471, 8.68, 20.12], [9.004, 7.39, 16.354]]}, "structure_after_r2SCAN": {"cell_angstrom": [10.5, 10.5, 29.0], "elements": "Si O O O O Si O Si O O O O O O O O Si O O O O Si Si O Si Si Si Si O O O O O O O O O Si O O O Si Si O O O Si O Si Si Si Si O O Si O O O O O O O Si Si O O Si Si O Si O O O O O O O Hf O O O O O O Hf Hf Hf Hf Hf Hf Hf O O Hf Hf Hf Hf Hf Hf Hf Hf Hf Hf O O O O O Hf O O O Hf O O Hf O O O O O O O O O O O O O Hf O O Hf O O O O O Hf O O O O O Lu O In O O O In In O In In In O O O Lu O O O O", "tags": "00000110011001011111111110001000100000011011111001110100100101001111111022111212111212111222212111111221221221112122111222122212221122221112211211111111111111111111", "positions_angstrom": [[9.438, 1.567, 7.335], [3.667, 6.087, 7.494], [10.252, 8.343, 5.714], [7.912, 2.169, 7.487], [0.241, 3.894, 8.616], [2.273, 6.347, 11.175], [3.719, 1.487, 13.831], [0.986, 3.529, 7.242], [6.335, 0.138, 7.249], [3.718, 5.671, 10.885], [4.241, 10.195, 10.774], [3.45, 8.221, 9.017], [4.907, 9.695, 5.357], [0.662, 1.267, 11.191], [9.073, 8.654, 8.213], [0.455, 3.165, 12.987], [0.82, 4.659, 13.426], [6.843, 10.449, 10.98], [7.942, 7.88, 13.338], [2.81, 10.141, 15.48], [2.548, 7.939, 11.483], [5.163, 6.366, 10.853], [5.018, 2.148, 13.178], [10.026, 5.594, 13.774], [10.395, 5.12, 9.678], [6.342, 1.71, 7.604], [2.511, 9.424, 8.427], [1.383, 8.343, 5.918], [8.191, 2.397, 15.736], [2.467, 2.821, 7.365], [5.47, 8.047, 7.298], [5.261, 2.635, 6.788], [4.753, 3.75, 13.428], [9.355, 0.16, 6.554], [1.267, 4.969, 6.568], [10.402, 2.577, 6.479], [9.43, 6.233, 8.954], [3.481, 10.419, 5.769], [10.253, 1.352, 8.728], [1.763, 10.29, 9.498], [5.562, 6.444, 9.299], [2.72, 5.62, 6.248], [2.442, 1.057, 14.76], [6.092, 5.527, 11.926], [5.751, 1.587, 9.155], [5.174, 7.851, 11.43], [0.177, 1.569, 12.722], [7.583, 8.795, 5.969], [6.082, 9.27, 6.434], [5.538, 0.751, 10.558], [3.935, 8.876, 11.708], [9.255, 7.805, 9.537], [2.229, 6.995, 5.484], [9.95, 9.455, 10.348], [9.071, 9.065, 6.625], [2.196, 9.582, 5.199], [6.34, 1.718, 13.971], [1.453, 8.596, 7.524], [3.56, 4.339, 5.581], [8.384, 7.614, 10.855], [3.37, 10.364, 7.409], [1.264, 6.038, 9.958], [4.518, 7.212, 8.306], [3.714, 2.834, 6.268], [7.78, 10.27, 14.882], [9.653, 4.808, 11.059], [7.212, 1.208, 15.246], [5.534, 5.173, 13.476], [1.162, 0.852, 13.823], [0.308, 0.341, 9.923], [5.178, 1.952, 11.612], [3.457, 1.497, 5.338], [0.319, 10.066, 21.535], [3.823, 2.292, 21.743], [9.23, 0.938, 12.818], [8.825, 0.886, 19.028], [2.11, 3.642, 19.919], [7.322, 0.82, 23.123], [5.449, 3.626, 19.794], [7.318, 10.066, 21.536], [3.803, 1.165, 17.857], [1.635, 4.71, 14.871], [6.864, 5.986, 17.473], [5.57, 7.227, 23.554], [7.321, 4.926, 19.428], [3.821, 0.819, 23.122], [7.355, 4.488, 16.117], [7.309, 10.168, 19.457], [2.094, 7.621, 18.164], [2.07, 8.658, 22.019], [9.071, 3.411, 22.039], [9.068, 4.785, 23.508], [2.071, 1.97, 23.559], [9.203, 7.746, 18.158], [5.57, 8.657, 22.019], [0.244, 10.4, 19.338], [2.036, 2.332, 18.163], [5.386, 2.544, 18.009], [5.544, 7.518, 18.193], [3.762, 5.077, 19.459], [3.8, 10.306, 19.488], [7.319, 6.077, 23.133], [3.82, 6.077, 23.133], [6.198, 1.015, 16.571], [9.069, 7.226, 23.554], [5.569, 10.031, 23.486], [0.439, 1.166, 17.726], [2.068, 4.785, 23.508], [5.571, 3.409, 22.04], [9.231, 4.655, 16.427], [3.836, 6.445, 17.882], [2.05, 0.93, 19.671], [0.32, 6.076, 23.132], [5.434, 3.593, 16.136], [3.818, 4.817, 21.554], [0.321, 0.82, 23.122], [0.363, 8.934, 18.009], [7.318, 8.75, 17.944], [1.968, 7.329, 16.028], [0.319, 4.818, 21.552], [5.57, 4.785, 23.507], [7.32, 4.819, 21.553], [2.172, 8.908, 19.854], [0.32, 2.295, 21.743], [9.073, 10.03, 23.487], [2.069, 7.226, 23.552], [2.389, 2.254, 15.887], [3.82, 7.54, 21.737], [0.319, 7.54, 21.735], [9.07, 8.656, 22.019], [8.903, 6.206, 19.435], [2.05, 6.196, 19.668], [2.072, 3.409, 22.039], [9.071, 1.969, 23.561], [7.32, 7.54, 21.736], [7.322, 2.295, 21.744], [0.568, 3.735, 17.928], [5.737, 0.904, 19.334], [0.287, 4.994, 19.434], [5.573, 1.969, 23.561], [2.071, 10.032, 23.487], [3.615, 3.774, 17.838], [9.088, 8.979, 19.902], [3.815, 10.065, 21.534], [8.34, 9.639, 12.101], [4.434, 6.037, 14.27], [3.478, 7.89, 14.778], [9.099, 3.725, 19.893], [5.623, 6.164, 19.709], [1.76, 5.545, 12.464], [0.148, 6.083, 15.794], [7.423, 8.302, 15.248], [3.87, 8.98, 17.929], [3.493, 4.099, 15.57], [4.621, 10.234, 16.373], [9.306, 2.539, 17.633], [5.403, 8.278, 15.941], [7.001, 5.152, 14.186], [3.969, 9.17, 13.281], [8.401, 6.008, 12.389], [0.37, 6.434, 17.903], [7.302, 3.401, 17.996], [5.529, 8.867, 19.877], [9.072, 7.511, 16.166]]}, "run_times": ["melt and quench of 2 cells with the learned potential PET-MAD, 64 runs (164 atoms): 2,206 to 5,253 s each on 4 vCPUs (AMD EPYC, Intel Xeon).", "r²SCAN relaxation, 128 runs (164 atoms): 121 to 874 s each on 16 vCPUs (AMD EPYC, Intel Xeon).", "HSE06 single point, 4 runs (164 atoms): 380 to 559 s each on 16 vCPUs (AMD EPYC)."]}